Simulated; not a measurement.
{"formula": "MgRuRh6", "space_group": "P4/mmm", "property": "plasma frequency and Fermi velocity", "method": {"name": "r²SCAN", "program": "The DFT code and BoltzTraP2 26.3.1", "known_error": "In our tests on 28 metals, its plasma frequencies missed the measured ones by 13% in the median and were mostly too high, most of all in the magnets Fe and FeSn, at 1.7 and 2.6 times the measured."}, "notes": ["BoltzTraP2 interpolated the bands from 1105 irreducible k-points. The sums over the Fermi surface are at 300 K, without spin–orbit coupling. The plasma frequency is Drude's, unscreened. All electrons are taken to have one mean free path λ, which isn't calculated. Correlations that make electrons heavier are left out."], "values": {"plasma_frequency_eV": 5.65, "rms_fermi_velocity_1e5_m_per_s": 4.47, "resistivity_times_mean_free_path_1e-16_ohm_m2": 7.4, "lowest_plasma_frequency_eV": 4.28, "highest_plasma_frequency_eV": 6.23, "resistivity_times_mean_free_path_along_best_axis_1e-16_ohm_m2": 6.15, "resistivity_times_mean_free_path_along_worst_axis_1e-16_ohm_m2": 12.5}, "structure": {"cell": {"a": 3.806, "c": 7.689}, "sites": [["Mg", "1a", 0, 0, 0], ["Ru", "1b", 0, 0, 0.5], ["Rh", "1c", 0.5, 0.5, 0], ["Rh", "1d", 0.5, 0.5, 0.5], ["Rh", "4i", 0, 0.5, 0.2584]], "relaxed_in": "r²SCAN", "starting_structure": "a calculated one from the Alexandria database"}, "ground_state": {"method": "r²SCAN", "program": "dft", "energy_above_hull_meV_per_atom": 28, "magnetic_order": "none"}, "notes_on_the_results": {"notes": ["The plasma frequency is 6.23 eV in the ab plane and 4.28 along c, with a root mean square of 5.65. On their own k-mesh, these sums have 0.85 states per eV and atom at the Fermi level.", "The resistivity times λ is 6.15 × 10⁻¹⁶ Ω m² in the ab plane and 12.5 along c, with a harmonic mean of 7.40."]}, "run_times": {"this_property": ["r²SCAN single point with band energies, 2 runs (8 atoms, 384 k-points): 14 s (bands at 75 k-points) and 15 s (bands at 175 k-points) on 4 vCPUs (AMD EPYC).", "r²SCAN single point with band energies, 5 runs (8 atoms, 384 k-points): from 10 s (bands at 320 k-points) to 15 s (bands at 1,105 k-points) on 16 vCPUs (AMD EPYC), summing to 58 s.", "BoltzTraP2, band interpolation and Boltzmann transport, 4 runs (8 atoms, 11 bands): from 5 s (75 irreducible k-points) to 11 s (1,105 irreducible k-points) on 4 vCPUs (AMD EPYC), summing to 28 s.", "Together these used 19 vCPU-minutes."]}}